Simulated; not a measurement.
{"formula": "Ti4AlSnN2", "space_group": "P-6m2", "property": "plasma frequency and Fermi velocity", "method": {"name": "r²SCAN", "program": "The DFT code and BoltzTraP2 26.3.1", "known_error": "In our tests on 28 metals, its plasma frequencies missed the measured ones by 13% in the median and were mostly too high, most of all in the magnets Fe and FeSn, at 1.7 and 2.6 times the measured."}, "notes": ["BoltzTraP2 interpolated the bands from 156 irreducible k-points. The sums over the Fermi surface are at 300 K, without spin–orbit coupling. The plasma frequency is Drude's, unscreened. All electrons are taken to have one mean free path λ, which isn't calculated. Correlations that make electrons heavier are left out."], "values": {"plasma_frequency_eV": 3.97, "rms_fermi_velocity_1e5_m_per_s": 4.21, "resistivity_times_mean_free_path_1e-16_ohm_m2": 14.6, "lowest_plasma_frequency_eV": 2.53, "highest_plasma_frequency_eV": 4.52, "resistivity_times_mean_free_path_along_best_axis_1e-16_ohm_m2": 12.1, "resistivity_times_mean_free_path_along_worst_axis_1e-16_ohm_m2": 25.1}, "structure": {"cell": {"a": 3.033, "c": 13.717}, "sites": [["Ti", "2g", 0, 0, 0.3301], ["Ti", "2h", "1/3", "2/3", 0.1624], ["Al", "1a", 0, 0, 0], ["Sn", "1d", "1/3", "2/3", 0.5], ["N", "2i", "2/3", "1/3", 0.2454]], "relaxed_in": "r²SCAN", "starting_structure": "a calculated one from the Open Quantum Materials Database"}, "ground_state": {"method": "r²SCAN", "program": "dft", "energy_above_hull_meV_per_atom": 22, "magnetic_order": "none"}, "notes_on_the_results": {"notes": ["The plasma frequency is 4.52 eV in the ab plane and 2.53 along c, with a root mean square of 3.97. On their own k-mesh, these sums have 0.46 states per eV and atom at the Fermi level.", "The resistivity times λ is 12.1 × 10⁻¹⁶ Ω m² in the ab plane and 25.1 along c, with a harmonic mean of 14.6."]}, "run_times": {"this_property": ["r²SCAN single point with band energies, 2 runs (8 atoms, 507 k-points): 14 s (bands at 81 k-points) and 19 s (bands at 156 k-points) on 4 vCPUs (AMD EPYC).", "r²SCAN single point with band energies (8 atoms, 507 k-points, bands at 320 k-points): 14 s on 16 vCPUs (AMD EPYC).", "BoltzTraP2, band interpolation and Boltzmann transport, 2 runs (8 atoms, 7 bands): 5 s (81 irreducible k-points) and 5 s (156 irreducible k-points) on 4 vCPUs (AMD EPYC).", "Together these used 6.6 vCPU-minutes."]}}